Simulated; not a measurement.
{"property": "migration barrier of a dopant or an impurity", "host": "WSe2", "host_structure": "bulk 2H", "guest": "As", "defect": "interstitial As", "charge": 0, "unpaired_electrons": 1, "choice_of_charge": "A rough first look in r²SCAN tried the charges +3, +1, 0 and −1. This one was taken as the lowest of those over part of the gap. It needn't be the stable one at a given Fermi level.", "definition": "The highest point of the lowest path that was found on which the guest can travel without end in at least one direction, counted from the defect's lowest form (a form is a relaxed local minimum), at a fixed charge and spin. As for diffusion in equilibrium, the path needn't pass through that form, though a guest that starts there has to get out of it first. The guest may take a host atom's site while that atom stays beside it (within 3.3 Å for the lowest form, unless the path has a lower one, and about 4.7 Å on the way, or 0.3 Å more in the larger cell). It leaves out the energy to form the defect, and any trapping at others.", "method": "Plane-wave PAW DFT in our DFT code, on the host's measured lattice (Schutte et al., 1987, doi:10.1016/0022-4596(87)90057-0), with the supercell fixed and all atoms free, but for one far atom in each layer, whose two coordinates along the layer were fixed to keep the layers in register. Forms were relaxed from many starts and joined by climbing-image elastic bands, in r²SCAN at 420 eV, in 72 sites with one mean-value k-point. The search then went on from its low forms and hops in 192 sites with one mean-value k-point. In all it took 126 relaxations and 110 bands in r²SCAN. r²SCAN's barrier is from single points on the deciding structures, at 520 eV with 2×2×2 k-points. HSE06's adds to each of those the change from r²SCAN to HSE06 in the 72-site cell, where both relaxed the forms and the bands. HSE06 had no search of its own. The number of unpaired electrons was held, and a path on which it changes could be lower. There is no zero-point, thermal, spin–orbit or added dispersion term.", "known_errors": "Against measured barriers of interstitials, r²SCAN missed 13 in covalent semiconductors, mostly silicon, by 0.11 eV on average (at worst 0.75 too low); 5 of H, Li and He in TiO₂, SnO₂ and In₂O₃ by 0.42 eV on average (at worst 1.15 too low); and 10 loosely measured ones, most in nitrides, by 0.43 eV on average (at worst 1.15 too low). HSE06 did about as well. None was of a halogen or in HfO₂, ZrO₂ or Al₂O₃, and a measured barrier can include trapping or be along a harder direction. The search can miss a lower form or path. A second one, with other random starts and twice the effort, moved 3 of 97 barriers by over 0.1 eV. VASP, on the same structures, came within 0.02 eV of 18 r²SCAN barriers of closed-shell defects in hosts with a gap, on average, and 0.11 at worst.", "migration_barrier_eV": {"r2SCAN": 0.89, "HSE06": 0.96}, "r2SCAN_barrier_is_for_travel": "within the (0 0 1) plane", "directions": {"about": "These are r²SCAN's as relaxed, and those by extent count from form A. Directions and planes are in the conventional cell, and stand for their equivalents, which together may span more dimensions than one path does. All but the lowest had a lighter search, and so are upper bounds.", "r2SCAN_barriers_by_extent_of_travel_eV": {"within the (0 0 1) plane": 0.9, "in all three dimensions": 2.71}}, "path": {"about": "Structures and energies here are r²SCAN's as relaxed, before the final single points, and energies count from form A. A letter stands for all of a form's copies by symmetry, and a hop may be taken either way. Up to five of the lowest forms are listed, with those on the path. Other atoms than those named may lie well off their sites.", "forms": {"A": {"r2SCAN_energy_eV": 0.0, "is": "As 0.7 Å from a site of Se, with a displaced Se atom 2.2 Å from it. Nearest to the guest are 1 Se at 2.17 Å and 3 W at 2.40 to 2.42 Å."}, "B": {"r2SCAN_energy_eV": 0.79, "is": "As between the sites. Nearest to the guest are 2 Se at 2.33 Å."}, "C": {"r2SCAN_energy_eV": 0.84, "is": "As between the sites. Nearest to the guest are 6 Se at 2.56 to 2.64 Å."}, "D": {"r2SCAN_energy_eV": 0.98, "is": "As between the sites. Nearest to the guest are 1 Se at 2.21 Å, 2 Se at 2.61 Å and 2 W at 2.64 Å."}, "E": {"r2SCAN_energy_eV": 1.12, "is": "As between the sites. Nearest to the guest are 1 Se at 2.23 Å, 2 Se at 2.56 to 2.70 Å and 1 W at 2.59 Å."}}, "hops": [{"hop": 1, "between": ["B", "B"], "largest_moves": "As by 1.6 Å", "r2SCAN_energies_along_it_eV": [0.82, 0.83, 0.9, 0.83, 0.82], "is_the_highest": true}], "a_sequence_of_hops_that_repeats": [1], "at_the_highest_saddle": "Nearest to the guest are 1 Se at 2.22 Å and 2 Se at 2.57 Å.", "r2SCAN_top_of_the_lowest_path_found_that_passes_through_A_as_relaxed_eV": 1.59}, "r2SCAN_as_relaxed_by_sites_in_the_supercell_eV": {"72": 0.91, "192": 0.9, "72, for the larger cell's form and saddle": 0.91}, "structures": {"about": "The cells are the host's measured ones. The atoms are those within 4.5 Å of the guest, in Å from it, as r²SCAN relaxed them. The saddle needn't lie beside the lowest form.", "space_group": "P6_3/mmc (194)", "conventional_cell_ang": [[3.282, 0.0, 0.0], [-1.641, 2.842, 0.0], [0.0, 0.0, 12.96]], "supercell_ang": [[13.128, 0.0, 0.0], [-6.564, 11.369, 0.0], [0.0, 0.0, 25.92]], "lowest_form": ["As 0.00 0.00 0.00", "Se 0.33 0.20 2.13", "W -1.75 -1.01 -1.29", "W 1.77 -1.00 -1.32", "W 0.02 2.04 -1.32", "Se 0.00 0.00 -2.91", "Se -1.62 -2.80 0.49", "Se 1.65 -2.79 0.48", "Se -3.24 0.00 0.49", "Se -1.59 2.82 0.48", "Se 3.27 -0.01 0.46", "Se 1.63 2.84 0.46", "W 0.01 -3.78 -1.17", "W -3.27 1.90 -1.17", "W 3.29 1.90 -1.18", "Se -1.65 -2.92 -2.88", "Se -3.35 0.03 -2.88", "Se 1.66 -2.92 -2.89", "Se -1.70 2.90 -2.89", "Se 3.38 0.04 -2.90", "Se 1.72 2.91 -2.90", "Se -1.67 -0.96 4.03"], "highest_saddle": ["As 0.00 0.00 0.00", "Se 0.00 0.47 -2.17", "Se 1.72 -0.51 1.84", "Se -1.72 -0.51 1.84", "Se 0.00 2.36 1.76", "Se 1.63 -2.33 -1.77", "Se -1.64 -2.33 -1.77", "W 0.00 0.47 3.44", "Se 3.24 0.45 -1.77", "Se 0.00 -3.30 1.70", "Se -3.24 0.45 -1.76", "W 1.73 -0.54 -3.56", "W -1.73 -0.54 -3.56", "Se 1.61 3.28 -1.75", "Se -1.62 3.28 -1.75", "W 0.00 2.47 -3.54", "Se 3.27 2.35 1.70", "Se -3.28 2.35 1.71", "W 1.64 -2.42 3.42", "W -1.65 -2.42 3.42"]}, "warnings_in_any_run_including_those_set_aside": {"cutoff_below_recommended": "The cutoff of 420 eV is below the recommended 500 eV.", "changed_spin": "The magnetic moment of an atom or the cell changed by 0.1 Bohr magnetons between two SCF runs.", "lost_moment": "An atom or the cell lost its initial magnetic moment.", "changed_orbitals": "An atom's p, d or f electrons moved to other orbitals or atoms between two SCF runs.", "neb_end_point": "The last end point has a residual force of 0.496 eV/Å, so the barrier from this end point is underestimated.", "neb_electronic_states": "The barrier may be based on energies from two different electronic states.", "barrier_in_doubt": "The path is highest at an end point, so it has no barrier, to the accuracy of force_tolerance.", "gap_may_close": "At the last end point: The band gap may be spurious or overestimated because this calculation uses exact exchange with too few k-points."}, "run_times": ["a first look at one charge, with several r²SCAN relaxations side by side, in our DFT code (73 atoms): 648 s on 16 vCPUs (AMD EPYC).", "a stretch of the search, which is many r²SCAN relaxations and elastic bands, in our DFT code, 7 runs (73 atoms): 3,631 to 7,395 s each on 16 vCPUs (AMD EPYC).", "r²SCAN single point, in our DFT code, 2 runs (73 atoms): 24 to 27 s each on 16 vCPUs (AMD EPYC).", "a stretch of the search, which is many r²SCAN relaxations and elastic bands, in our DFT code, 2 runs (193 atoms): 3,769 to 6,348 s each on 32 vCPUs (Intel Xeon).", "r²SCAN single point, at the higher cutoff and on the finer mesh, in our DFT code, 3 runs (193 atoms): 738 to 898 s each on 32 vCPUs (AMD EPYC).", "relaxations in r²SCAN and then in HSE06, in our DFT code (73 atoms): 669 s on 16 vCPUs (AMD EPYC).", "elastic bands in r²SCAN and then in HSE06, with their ends' relaxations, in our DFT code, 2 runs (73 atoms): 2,123 to 2,855 s each on 16 vCPUs (AMD EPYC).", "elastic bands in r²SCAN and then in HSE06, with their ends' relaxations, in our DFT code (73 atoms): 2,069 s on 32 vCPUs (AMD EPYC).", "HSE06 single point, in our DFT code (73 atoms): 252 s on 16 vCPUs (AMD EPYC)."]}